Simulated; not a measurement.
{"formula": "TlSrFe2Cl8", "space_group": "C2/m", "property": "band gap", "method": {"name": "HSE06, without phonons or spin–orbit coupling", "program": "The DFT code, with its own PAW data", "known_error": "In our tests on 44 magnetic insulators of 3d metals, HSE06 missed the measured gap, mostly an edge of absorption, by 0.7 eV on average, and was usually too wide."}, "notes": ["Spin–orbit coupling, which is left out, may narrow or close this gap.", "In our tests on 202 insulators with thallium, it took 0.15 eV off the gap in the median, and up to 1.0.", "HSE06 can hold up moments and open a false gap in a compound that is really a metal, as many with one d electron or a mixed valence are.", "HSE06 with spin–orbit coupling isn't set up here for magnets.", "The remaining notes are on the crystal's structure and ground state.", "r²SCAN+U+rVV10 can choose the wrong magnetic order, or give one to a crystal that really has none."], "caution": "The crystal's structure or ground state is in some doubt; see the notes after the results.", "values": {"band_gap_eV": 0.34, "gap_type": null, "least_direct_gap_eV": null, "band_gap_with_spin_orbit_eV": null, "sizes_of_the_largest_moments_within_atomic_spheres_μB": {"Fe": 4.06, "Cl": 0.2}}, "structure": {"cell": {"a": 9.99, "b": 7.27, "c": 9.75, "beta": 95.96}, "sites": [["Tl", "2a", 0, 0, 0], ["Sr", "2c", 0, 0, 0.5], ["Fe", "4i", 0.4111, 0, 0.7436], ["Cl", "4i", 0.2902, 0, 0.5323], ["Cl", "4i", 0.315, 0, 0.9382], ["Cl", "8j", 0.0449, 0.2471, 0.7356]], "relaxed_in": "r²SCAN+U+rVV10 (U = 2.5 eV on Fe)", "starting_structure": "a calculated one from the Alexandria database"}, "ground_state": {"method": "r²SCAN+U+rVV10", "program": "dft", "energy_above_hull_meV_per_atom": 108, "band_gap_eV": 0.0, "band_gap_with_spin_orbit_eV": 0.0, "magnetic_order": "ferromagnetic", "kind_of_order_is_decided_in_this_method": false}, "notes_on_the_results": {"notes": ["By itself the majority spin has a gap of 5.22 eV, and the minority spin one of 0.34.", "The band edges were sought over the whole zone, but the least direct gap wasn't.", "HSE06's state is the lowest that the DFT code found in a search among other orbitals, spin states and valences, in the ground state's cell and magnetic order.", "It lies 3.3 meV per atom below the state that HSE06 reaches without a search, which has no gap.", "Atoms of Fe whose moments are alike in size in r²SCAN+U+rVV10, at about 3.71 μB, have from 3.54 to 4.06 μB in it.", "Its electrons have less symmetry than the structure, which wasn't relaxed in that state.", "A distortion would probably widen the gap.", "The search can miss a lower state, and doesn't try orders of the charges or orbitals that need a larger cell.", "The gap is from a k-mesh of 48 points, and changes by under 1% on one of 144.", "The remaining notes are on the crystal's structure and ground state.", "The crystal's relaxation moved far from the starting structure.", "The magnetic order is undecided, since the lowest states are too close to rank with confidence.", "The ground state's Fermi level lies about 0.2 eV above a gap of about 1.2 eV, with 1 electron between them for every 12 atoms, and about 0.1 eV below a gap of about 1.5 eV, with 1 hole between them for every 12 atoms.", "The crystal comes out as a metal with its U, which suits insulators: a U favours moments, and an order of charges or orbitals that would open a gap can be missed."]}, "run_times": {"this_property": ["HSE06 single point (12 atoms, 48 k-points, spin-polarised): 65 s on 16 vCPUs (Intel Xeon).", "HSE06 search for a lower state of the electrons (12 atoms, 48 k-points, spin-polarised): 30 min on 16 vCPUs (Intel Xeon).", "HSE06 single point with a search for the band edges (12 atoms, 48 k-points, spin-polarised): 2.2 min on 16 vCPUs (Intel Xeon).", "HSE06 single point with a search for the band edges, on a denser k-mesh (12 atoms, 144 k-points, spin-polarised): 3.4 min on 16 vCPUs (Intel Xeon).", "Together these used 9.8 vCPU-hours."]}}